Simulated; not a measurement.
{"formula": "Zn3TeSe2", "space_group": "Cc", "property": "point defect", "of": {"defect": "N on Te's site"}, "method": {"name": "r²SCAN+rVV10 supercell at one k-point, searched from several starting structures in PBEsol, corrected for its size, and set against HSE06's band edges", "program": "VASP 6.6.1, with our DFT code for the band edges and the permittivity, and pydefect 0.10.1 for the correction", "known_error": "Twenty-four acceptors' levels were 0.26 eV from measured ones on average, and mostly too deep; formation energies were 0.5 eV off for Schottky and Frenkel pairs, nearly all in halides, and a like calculation of neutral oxygen vacancies was 0.8 eV off."}, "notes": ["Charges from +1 to −1 were calculated, in a supercell of 48 atoms whose images lie 10.8 Å apart. There, at one mean-value k-point, away from Γ, VASP relaxed eight defect structures with PBEsol, and then, with r²SCAN+rVV10, the best at each charge that the defect held. A relaxation stops, often at its first step in the second functional, once it is predicted to gain under 4 meV more in the first or 8 meV in the second, and that gain is counted. One that runs out of steps may have up to 50 meV left. The size correction (after Kumagai and Oba) uses a static permittivity of 9.8.", "N₂ is taken as no richer than at 1000 K and 1 bar, and all else is at 0 K.", "Only the nearest neighbours are listed, so longer bonds may be left out.", "The remaining notes are on the crystal's structure and ground state.", "The gap in r²SCAN+rVV10 is typically 20 to 30% too narrow, by our tests.", "With spin–orbit coupling a gap in r²SCAN+rVV10 is usually too narrow, so it needn't be nearer the real one than the gap without."], "structure": {"cell": {"a": 7.088, "b": 12.278, "c": 7.086, "beta": 109.43}, "sites": [["Zn", "4a", 0, 0.0824, 0], ["Zn", "4a", 0.0215, 0.2409, 0.5016], ["Zn", "4a", 0.0264, 0.4066, 0.0202], ["Te", "4a", 0.3911, 0.0853, 0.1315], ["Se", "4a", 0.39, 0.2541, 0.6326], ["Se", "4a", 0.3912, 0.4172, 0.1319]], "relaxed_in": "r²SCAN+rVV10", "starting_structure": "a calculated one from the Alexandria database"}, "values": {"host_band_gap_eV": 2.27, "stable_charges": [0, -1], "transition_levels": [{"charges": "0/-1", "above_valence_band_eV": 0.06, "below_conduction_band_eV": 2.21, "kind": "shallow acceptor"}], "formation_energy_with_fermi_level_at_valence_band_top_eV": {"0": 2.75, "-1": 2.8}, "formation_energy_with_fermi_level_in_mid_gap_eV": 1.67, "growth_for_these_energies": {"favours_the_defect": "most", "chemical_potentials_from_elements_at_0_K_eV": {"N": -1.03, "Te": -1.07}, "in_equilibrium_with": ["the phases into which the crystal would decompose, in its place", "N₂ gas at 1000 K and 1 bar", "elemental Zn", "solid ZnTe from the Materials Project"]}}, "ground_state": {"method": "r²SCAN+rVV10", "program": "our DFT code", "energy_above_hull_meV_per_atom": 14, "magnetic_order": "none"}, "notes_on_the_results": {"notes": ["Aligned by the mean electrostatic potential, HSE06's valence-band top lies 0.29 eV below r²SCAN+rVV10's, and its conduction-band bottom 0.25 eV above r²SCAN+rVV10's, whose gap is 1.74 eV with the supercell's settings. These values leave out spin–orbit coupling, which narrows the ground state's gap by 0.16 eV. Unless it is said below, a deep level stays put while those edges move, so its depth changes by that edge's shift.", "The level (0/−1) is shallow: no deeper state of its hole was found by a search that began in PBEsol, and a hydrogen-like model with a calculated band mass of 0.41 free-electron masses binds it by roughly 0.058 eV.", "At a charge of −1, it has 4 Zn at 1.99 Å, where Te had 4 Zn at 2.61 Å.", "These energies put the crystal 14 meV per atom above its competing phases of other formulas, which is within the functional's error, so it is taken as level with them, which narrows the chemical potentials' range or fixes them."]}, "run_times": {"this_property": ["Our DFT code, r²SCAN single point (12 atoms, 36 k-points): 19 s on 4 vCPUs (Intel Xeon Platinum 8259CL).", "Our DFT code, r²SCAN single point (12 atoms, 135 k-points): 13 s on 16 vCPUs (Intel Xeon).", "Our DFT code, r²SCAN single point with band energies (12 atoms, 36 k-points, bands at 64 k-points): 9 s on 16 vCPUs (AMD EPYC).", "Our DFT code, r²SCAN single point with band energies, 2 runs (12 atoms): 10 s (36 k-points, bands at 5 k-points) and 36 s (4×4×4 k-mesh, bands at 4 k-points) on 4 vCPUs.", "Our DFT code, HSE06 single point (12 atoms, 36 k-points): 76 s on 16 vCPUs (AMD EPYC).", "Our DFT code, r²SCAN DFPT Γ-point phonons, permittivity and Born charges with their ground state (12 atoms, 60 k-points, 6×6×6 k-mesh for the density and further k-points of its own for the field's response): 10 s on one H100 GPU.", "pydefect, finite-size charge corrections, 7 runs: 2 to 3 s each on 4 vCPUs (AMD EPYC), summing to 15 s.", "Its runs, timed or not, include those on the perfect crystal, and any on an element, but not those behind its hull of competing phases."]}}